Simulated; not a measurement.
{"formula": "C8H8Br2", "space_group": "P2_1/c", "property": "electric field gradients and quadrupole couplings", "method": {"name": "r²SCAN+rVV10", "program": "dft", "known_error": "In our tests on 74 crystals, 83 quadrupole couplings of various elements lay typically 10% from the measured ones, and within 25% four times in five, though small ones can be far off."}, "notes": ["The gradients are for atoms at rest. Vzz is the tensor's principal value of largest size. A coupling is the size of eQVzz/h, for the isotope's tabulated quadrupole moment Q (Stone, IAEA, INDC(NDS)-0833, 2021). A site's number counts its element's sites in the structure's order.", "Our tests had no ²H. Where water or a CH₃, NH₃ or NH₄ group turns, a measured coupling is an average, and can be far smaller.", "The remaining notes are on the crystal's structure and ground state.", "In a crystal of molecules, the gap in r²SCAN+rVV10 was typically 35 to 45% narrower than by G₀W₀ in our tests."], "caution": "Some of these results are doubtful; see the notes after them.", "values": {"sites": {"C1": {"Vzz_1e21_V_per_m2": -3.28, "asymmetry": 0.83}, "C2": {"Vzz_1e21_V_per_m2": 2.37, "asymmetry": 0.12}, "C3": {"Vzz_1e21_V_per_m2": 2.54, "asymmetry": 0.12}, "C4": {"Vzz_1e21_V_per_m2": 1.01, "asymmetry": 0.29}, "H1": {"Vzz_1e21_V_per_m2": 2.79, "asymmetry": 0.05, "isotope": "2H", "quadrupole_coupling_size_MHz": 0.193, "highest_NQR_line_MHz": 0.147}, "H2": {"Vzz_1e21_V_per_m2": 2.83, "asymmetry": 0.08, "isotope": "2H", "quadrupole_coupling_size_MHz": 0.195, "highest_NQR_line_MHz": 0.15}, "H3": {"Vzz_1e21_V_per_m2": 2.77, "asymmetry": 0.04, "isotope": "2H", "quadrupole_coupling_size_MHz": 0.192, "highest_NQR_line_MHz": 0.145}, "H4": {"Vzz_1e21_V_per_m2": 2.75, "asymmetry": 0.03, "isotope": "2H", "quadrupole_coupling_size_MHz": 0.19, "highest_NQR_line_MHz": 0.144}, "Br": {"Vzz_1e21_V_per_m2": 73.3, "asymmetry": 0.12, "Vzz_axis": "towards a neighbouring C", "isotope": "79Br", "quadrupole_coupling_size_MHz": 547, "highest_NQR_line_MHz": 274}}}, "structure": {"cell": {"a": 6.159, "b": 10.403, "c": 8.18, "beta": 130.09}, "sites": [["C", "4e", 0.0689, 0.0953, 0.1409], ["C", "4e", 0.2132, 0.5616, 0.518], ["C", "4e", 0.2907, 0.0355, 0.1647], ["C", "4e", 0.4049, 0.5724, 0.1666], ["H", "4e", 0.2671, 0.5085, 0.1693], ["H", "4e", 0.3778, 0.6117, 0.5307], ["H", "4e", 0.3414, 0.5692, 0.0074], ["H", "4e", 0.3678, 0.671, 0.1901], ["Br", "4e", 0.1494, 0.2303, 0.33]], "relaxed_in": "r²SCAN+rVV10", "starting_structure": "a measured one from the Crystallography Open Database"}, "ground_state": {"method": "r²SCAN+rVV10", "program": "dft", "energy_above_hull_meV_per_atom": 111, "magnetic_order": "none"}, "notes_on_the_results": {"notes": ["Among the atoms of Br, Vzz lies along 2 different directions.", "By Löwdin's projections, Br's p orbital along the axis of Vzz holds 1.21 electrons, and the two across it 1.94 each on average. These counts move charge from anions to cations, so they compare only between sites with like neighbours, and to about 0.03 electron. In our tests such counts followed large changes of a gradient, but not always those of about 10%.", "Where the asymmetry is near 1, Vzz's sign and axis say little."]}, "run_times": {"this_property": ["r²SCAN+rVV10 single point with electric field gradients (36 atoms, 96 k-points): 14 s on 16 vCPUs (AMD EPYC).", "r²SCAN+rVV10 single point (36 atoms, 96 k-points): 16 s on 16 vCPUs (AMD EPYC).", "Together these used 8.0 vCPU-minutes."]}}